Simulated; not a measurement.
{"formula": "MoSe2", "space_group": "P6_3/mmc", "property": "the electronic and static permittivities, Born charges and optical vibrations at Γ", "method": {"name": "the dielectric response, starting from the crystal as relaxed in PBE0", "program": "our DFT code", "run_in": "PBE0", "by_quantity": ["birefringence: PBE0, of the electrons alone, at long wavelengths; in size", "refractive index: PBE0, of the electrons alone, at long wavelengths"], "in_general": "Perturbation theory gives the electronic permittivity and, except in most magnets, the Born charges. Where it can't take the ground state's functional, another stands in. Harmonic vibrations give the ions' part. Against measurements, r²SCAN's electronic permittivity was typically 5% off (HSE06's 2%), at worst 31% high or 66% low, and the top frequency 3%. Across 120 crystals, r²SCAN's static permittivity was typically 4% off below 20, and 21% above. Our DFT code gives the electrons' response and force constants. A repeat uses VASP. Our own scripts take slopes where runs give only forces or Berry phases, impose symmetry and sum rules, find the modes, and apply Gonze and Lee's formulas.", "caveats": ["Our DFT code calculated the response to a field and the vibrations at Γ by perturbation theory in PBE0, for the relaxed crystal. The field's k-mesh was a little too coarse. So the response is corrected by two thirds of the change that r²SCAN shows from that mesh to a converged one, since HSE06's electronic permittivity changed by about that share in our tests."]}, "caution": "Some of these results are doubtful; see the notes after them.", "values": {"electronic_permittivity": 10.47, "static_permittivity": 10.8, "refractive_index": 3.236, "birefringence": 1.656, "lowest_optical_vibration_at_Γ_in_cm⁻¹": 8, "highest_vibration_at_Γ_without_the_longitudinal_shift_in_cm⁻¹": 371, "highest_vibration_at_Γ_with_the_longitudinal_shift_in_cm⁻¹": 371}, "structure": {"cell": {"a": 3.28, "c": 14.578}, "sites": [["Mo", "2c", "1/3", "2/3", 0.25], ["Se", "4f", "1/3", "2/3", 0.6367]], "relaxed_in": "PBE0", "starting_structure": "a calculated one from the Materials Project"}, "notes_on_the_results": {"notes": ["Our DFT code calculated the response to a field and the vibrations at Γ by perturbation theory in PBE0, for the relaxed crystal. The field's k-mesh was a little too coarse. So the response is corrected by two thirds of the change that r²SCAN shows from that mesh to a converged one, since HSE06's electronic permittivity changed by about that share in our tests. Uncorrected, its mean is 10.20.", "Electronic permittivity ε∞, with the ions held: 13.63 in the plane of a and b and 4.15 along c, with a mean of 10.47. Well below the gap and above the vibrations, the mean gives a refractive index of 3.236, and the birefringence is 1.656, with the lower index for a field along c.", "Born charges in e, as means over directions: Mo −1.40 (principal values −1.87, −1.87 and −0.48), Se +0.70 (principal values +0.24, +0.93 and +0.93).", "Static permittivity, with the ions free and the cell held: 14.1 in the plane of a and b and 4.17 along c, with a mean of 10.8. Of the 0.32 that the ions add to the mean, 0.31 comes from the vibration at 299 cm⁻¹ (kinetic energy 62% Mo and 38% Se). The polar vibrations' mean frequency, weighted by what each adds and taken over inverse squares, is 300 cm⁻¹.", "Optical vibrations at Γ, without the longitudinal shift, in cm⁻¹: 8 (×2), 10, 175 (×2), 175 (×2), 252, 252, 299* (×2), 299 (×2), 370*, 371. Those marked * are infrared-active. The lowest one's kinetic energy is 62% Se and 38% Mo, and the highest one's 62% Mo and 38% Se. With the field that a long polar wave brings, the highest frequency in any direction is 371 cm⁻¹.", "The lowest frequency is too near zero to tell whether the crystal would distort, since for such a vibration a real one under 20 cm⁻¹ can't be told from an imaginary one."], "on_the_method": {"caveats": ["The lowest frequency is too near zero to tell whether the crystal would distort, since for such a vibration a real one under 20 cm⁻¹ can't be told from an imaginary one."]}}, "run_times": {"this_calculation": ["Our DFT code, PBE0 DFPT Γ-point phonons with their ground state (6 atoms, 128 k-points): 3.0 min on 32 vCPUs (Intel Xeon).", "Our DFT code, PBE0 single point (6 atoms, 54 k-points): 12 s on 16 vCPUs (Intel Xeon).", "Our DFT code, PBE0 DFPT permittivity and Born charges with their ground state (6 atoms, 54 k-points): 4.8 min on 16 vCPUs (Intel Xeon).", "Our DFT code, r²SCAN DFPT permittivity and Born charges with their ground state, 2 runs (6 atoms): 68 s (54 k-points) and 3.0 min (128 k-points, 128-point k-mesh for the field's response in a reduced basis) on 4 vCPUs (Intel Xeon).", "Together these used 3.2 vCPU-hours."]}}